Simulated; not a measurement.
{"formula": "Sr4Ti4O11", "space_group": "Amm2", "property": "surface energy and work function", "of": {"face": "(1 1 1)", "terminations": ["Sr2O5, with 2 Ti at 1.19 Å beneath it as cut", "2 Ti, with Sr2O5 at 1.08 Å beneath it as cut"]}, "method": {"name": "r²SCAN on a slab", "program": "dft", "known_error": "In our r²SCAN tests on four faces of Fe and Ni, work functions were 0.25 to 1.0 eV too low, and Fe's mean surface energy matched measurement; other magnets' are untested."}, "notes": ["The slab was started in the crystal's magnetic order, and no other was tried at the face.", "The surface stress is rough: in our test on one face of a metal, it went from 0.8 to 1.9 N/m with the mesh and the thickness.", "The cut breaks 20.7 Sr–O (2.67 to 3.02 Å) and 9.4 Ti–O (1.92 to 1.99 Å) bonds per nm², for the two new faces together.", "The slab's two sides differ, so its energy and stress are their means, and any pair of numbers is in the order of the terminations.", "The slab's atoms weren't shaken in DFT, so any distortion that orders the orbitals at the face may have been missed. In our tests with a U on six faces whose ions have a choice of orbitals, shaking lowered two surface energies, by 12 and 23%.", "The slab is bare and stoichiometric. A learned potential (PET-OMat) chose its cut and starting positions, from which r²SCAN relaxed it, with its middle held. A reconstruction may have been missed, and no other thickness was tried.", "The remaining notes are on the crystal's structure and ground state.", "Without a U, r²SCAN can turn an insulating oxide or halide with moments into a metal.", "r²SCAN can give a metal moments that are too large, or that the real one lacks, and can choose the wrong order."], "caution": "Some of these results are doubtful; see the notes after them.", "values": {"mean_surface_energy_J_per_m2": 1.22, "work_function_eV": [2.92, 3.02], "mean_tensile_surface_stress_averaged_over_directions_N_per_m": -1.2, "outer_atoms_move_out_from_slab_middle_A": [{"O": {"least": -2.44, "greatest": 0.16}, "Sr": {"least": -0.07, "greatest": 0.03}}, {"Ti": {"least": -0.28, "greatest": -0.18}}]}, "structure": {"cell": {"a": 7.844, "b": 7.836, "c": 7.837}, "sites": [["Sr", "4c", 0.2375, 0, 0], ["Sr", "4c", 0.2406, 0, 0.4981], ["Ti", "4d", 0, 0.2473, 0.7483], ["Ti", "4e", 0.5, 0.2374, 0.2489], ["O", "2a", 0, 0, 0.2529], ["O", "2a", 0, 0, 0.7414], ["O", "2b", 0.5, 0, 0.2134], ["O", "4d", 0, 0.2438, 0.9977], ["O", "4e", 0.5, 0.2259, 0.4942], ["O", "8f", 0.2539, 0.2398, 0.7476]], "relaxed_in": "r²SCAN", "starting_structure": "a calculated one from the Open Quantum Materials Database", "slab": {"atoms": 57, "thickness_A": 13.6, "surface_cell": {"a": 5.54, "b": 9.6, "gamma": 90.0}}}, "ground_state": {"method": "r²SCAN", "program": "dft", "energy_above_hull_meV_per_atom": 36, "magnetic_order": "ferromagnetic", "kind_of_order_is_decided_in_this_method": false}, "notes_on_the_results": {"notes": ["Relaxing forms new Ti–O bonds of 2.03 Å in place of severed ones.", "It moves O atoms by up to 2.9 Å, so the values are of a face that has rearranged, and may no longer end as it was cut.", "In r²SCAN+U (U = 1.4 eV on Ti) the crystal is a metal. Here it's relaxed and cut without the U, which our slabs keep only for closed shells, or for magnets with a clear gap. The slab's d or f electrons may still have settled in other orbitals than the crystal's, which isn't checked directly.", "Another cut of this face gives 1.2 J/m², as the mean of its two sides.", "The remaining notes are on the crystal's structure and ground state.", "The crystal's relaxation began in space group P1 with 19 atoms in the primitive cell, and ended within 0.03 Å of the higher symmetry of space group Amm2.", "The magnetic order is undecided, since the lowest states are too close to rank with confidence."]}, "run_times": {"this_property": ["The learned potential PET-OMat, first guess at the structure, which DFT may not use (19 atoms): 15 s on 4 vCPUs (AMD EPYC).", "The learned potential PET-OMat, screening and relaxations of candidate slabs, 3 runs (at most 96 atoms): from 2.6 min (1 face) to 8.5 min (12 faces) on 16 vCPUs (AMD EPYC), summing to 14 min.", "r²SCAN relaxation in a fixed cell, 6 runs (spin-polarised, cell with vacuum): from 2.1 min (38 atoms, 35 k-points, 6 steps) to 7.5 min (76 atoms, 21 k-points, 6 steps) on 16 vCPUs (AMD EPYC), summing to 28 min.", "r²SCAN single point, 10 runs (spin-polarised): from 82 s (19 atoms, 900 k-points) to 8.8 min (76 atoms, 40 k-points, cell with vacuum) on 16 vCPUs (AMD EPYC), summing to 45 min.", "Together these used 23 vCPU-hours.", "These runs were for 6 cuts of its faces together."]}}